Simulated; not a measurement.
{"formula": "Ag3SiSe4", "space_group": "I-42m", "property": "surface energy and work function", "of": {"face": "(1 0 1)", "termination": "half a plane of Ag, with Se at 0.84 Å beneath it as cut"}, "method": {"name": "r²SCAN+rVV10 on a slab", "program": "dft"}, "notes": ["The cut leaves half of one plane on each side, and a face that ends in a whole plane can have very different values.", "The cut breaks 10.6 Ag–Se (2.60 to 2.63 Å) bonds per nm², for the two new faces together.", "The slab is bare and stoichiometric. A learned potential (PET-OMat) chose its cut and starting positions, from which r²SCAN+rVV10 relaxed it."], "caution": "Some of these results are doubtful; see the notes after them.", "structure": {"cell": {"a": 5.848, "c": 11.513}, "sites": [["Ag", "2a", 0, 0, 0], ["Ag", "4d", 0, 0.5, 0.25], ["Si", "2b", 0, 0, 0.5], ["Se", "8i", 0.2249, 0.2249, 0.3855]], "relaxed_in": "r²SCAN+rVV10", "starting_structure": "a calculated one from the Alexandria database", "slab": {"atoms": 48, "thickness_A": 15.6, "surface_cell": {"a": 5.85, "b": 12.91, "gamma": 90.0}}}, "values": {"surface_energy_J_per_m2": null, "work_function_eV": null}, "ground_state": {"method": "r²SCAN+rVV10", "program": "dft", "energy_above_hull_meV_per_atom": 54, "magnetic_order": "none"}, "notes_on_the_results": {"notes": ["More than 3.5 Å below the face, neighbouring atoms move 0.5 Å against each other as the slab relaxes, so it may no longer be a piece of this crystal. So its figures are unreliable, and none is given as a value."], "on_the_method": {"known_error": "None applies, since it gives no value."}}, "run_times": {"this_property": ["The learned potential PET-OMat, first guess at the structure, which DFT may not use (8 atoms): 9 s on 4 vCPUs (AMD EPYC).", "The learned potential PET-OMat, screening and relaxations of candidate slabs, 3 runs (at most 112 atoms): from 48 s (1 face) to 4.2 min (13 faces) on 16 vCPUs (Intel Xeon), summing to 6.4 min.", "r²SCAN+rVV10 relaxation in a fixed cell, 6 runs (cell with vacuum): from 31 s (24 atoms, 49 k-points, 5 steps) to 11 min (48 atoms, 24 k-points, 9 steps) on 16 vCPUs, summing to 17 min.", "r²SCAN+rVV10 single point, 11 runs: from 20 s (8 atoms, 1,024 k-points) to 97 s (48 atoms, 50 k-points, cell with vacuum) on 16 vCPUs (AMD EPYC), summing to 8.9 min.", "Together these used 8.7 vCPU-hours.", "These runs were for 6 cuts of its faces together."]}}